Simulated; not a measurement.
{"formula": "Y5Ni19", "space_group": "R-3m", "property": "relaxed structure and formation energy", "method": {"name": "r²SCAN", "program": "dft", "known_error": "On magnetic metals in our tests, it missed measured formation enthalpies by 0.08 eV per atom and volumes by 2% on average. Its competing phases and elements may have used any of our builds. Put on one zero, their energies agreed within 0.13 meV per atom in nine of ten, but about one magnetic run in fifty ended in another state."}, "notes": ["A learned potential took the relaxation's first steps, and DFT finished it. No distortion of lower symmetry was looked for, except any that an order of spins or orbitals brings, so the crystal may be unstable against one.", "The hull is built from a list of measured and predicted phases of these elements, in the same method. Most of those were relaxed by a learned potential and then loosely by DFT, which in a few left the potential's cell as it was.", "In our tests the cohesive energies of 22 transition metals missed by 0.4 eV per atom on average, and a compound carries its elements' errors in proportion.", "The states at the Fermi level are averaged over about 0.1 eV.", "A label such as Y1 counts that element's sites, in the structure's order.", "The formation energy is relative to hcp Y (ferromagnetic in r²SCAN, unlike the real metal; the moments lower that metal by about 40 meV per Y atom) and ferromagnetic fcc Ni.", "Our list of phases has no other structure of this formula, so none was compared."], "caution": "Some of these results are doubtful; see the notes after them.", "structure": {"cell": {"a": 4.884, "c": 47.657}, "sites": [["Y", "3a", 0, 0, 0], ["Y", "6c", 0, 0, 0.0783], ["Y", "6c", 0, 0, 0.1516], ["Ni", "3b", 0, 0, 0.5], ["Ni", "6c", 0, 0, 0.2508], ["Ni", "6c", 0, 0, 0.3333], ["Ni", "6c", 0, 0, 0.4157], ["Ni", "18h", 0.1663, 0.8337, 0.2101], ["Ni", "18h", 0.1666, 0.8334, 0.2924]], "relaxed_in": "r²SCAN", "before_relaxation": {"source": "a guess, made by putting other elements into another crystal's structure, and relaxing or resizing it with learned potentials", "space_group": "R-3m", "cell": {"a": 4.889, "c": 47.541}, "sites": [["Y", "3a", 0, 0, 0], ["Y", "6c", 0, 0, 0.0782], ["Y", "6c", 0, 0, 0.1516], ["Ni", "3b", 0, 0, 0.5], ["Ni", "6c", 0, 0, 0.251], ["Ni", "6c", 0, 0, 0.3333], ["Ni", "6c", 0, 0, 0.4155], ["Ni", "18h", 0.1663, 0.8337, 0.2102], ["Ni", "18h", 0.1667, 0.8333, 0.2925]]}}, "values": {"formation_energy_eV_per_atom": -0.325, "energy_above_hull_meV_per_atom": 0, "cohesive_energy_eV_per_atom": 4.87, "band_gap_eV": 0.0, "states_at_fermi_level_per_eV_per_atom": 0.71, "unenhanced_sommerfeld_coefficient_mJ_per_K2_per_mol_of_atoms": 1.67, "density_g_per_cm3": 7.89, "volume_Å3_per_atom": 13.67, "magnetic_order": "ferromagnetic", "kind_of_order_is_decided_in_this_method": false, "net_moment_μB_per_formula_unit": 5.5, "dimensions_of_bonding": 3, "is_polar": false, "nearest_neighbours_Å": {"Ni–Ni": 2.4, "Y–Ni": 2.79}, "neighbours": {"Y1": "18 Ni (6 at 2.82 and 12 at 3.13 Å)", "Y2": "18 Ni (6 at 2.83, 6 at 3.02 and 6 at 3.25 Å) and 1 Y at 3.49 Å", "Y3": "12 Ni (6 at 2.79, 3 at 2.91 and 3 at 3.12 Å) and 4 Y (3 at 3.16 and 1 at 3.49 Å)", "Ni1": "6 Ni at 2.51 Å and 6 Y at 2.91 Å [icosahedron]", "Ni2, Ni3 and Ni4": "9 Ni (6 at 2.40 to 2.43 and 3 at 2.82 Å) and 3 Y at 2.82 to 2.83 Å", "Ni5": "7 Ni at 2.40 to 2.51 Å and 5 Y (2 at 2.79, 1 at 3.12 and 2 at 3.25 Å) [icosahedron]", "Ni6": "8 Ni at 2.41 to 2.44 Å and 4 Y (2 at 3.02 and 2 at 3.13 Å) [icosahedron]"}, "lowest_mixture_of_other_formulas": [{"formula": "Y2Ni7", "space_group": "R-3m", "share_of_atoms": 0.75, "formation_energy_eV_per_atom": -0.335, "structure_is_from": "the Materials Project"}, {"formula": "YNi5", "space_group": "P6/mmm", "share_of_atoms": 0.25, "formation_energy_eV_per_atom": -0.292, "structure_is_from": "the Materials Project"}], "energy_above_that_mixture_meV_per_atom": -1}, "notes_on_the_results": {"notes": ["The relaxed crystal is itself among the listed phases, one built by analogy with a form of Nd₅Ni₁₉.", "The magnetic order is undecided, since the lowest states are too close to rank with confidence. DFT often gives a metal weak moments that the real one lacks, so this one's may not be real."]}, "run_times": {"relaxation_and_ground_state": ["The learned potential PET-OMat, first guess at the structure, which DFT may not use (24 atoms): 8 s on 4 vCPUs (Intel Xeon).", "r²SCAN single point, 2 runs (24 atoms): 22 s (128 k-points, light settings) and 42 s (49 k-points, spin-polarised) on 4 vCPUs (Intel Xeon).", "r²SCAN single point, 73 runs (spin-polarised): from 11 s to 3.8 min (both of those: 24 atoms, 128 k-points, light settings) on 16 vCPUs, summing to 77 min.", "r²SCAN relaxation (24 atoms, 128 k-points, spin-polarised, 4 steps): 45 s on 16 vCPUs (Intel Xeon).", "r²SCAN single point, with its SCF unconverged (24 atoms, 128 k-points, spin-polarised, light settings): 11 min on 16 vCPUs (Intel Xeon).", "r²SCAN single point (24 atoms, 128 k-points, spin-polarised, light settings): 13 min on 32 vCPUs (Intel Xeon).", "r²SCAN single point, 2 runs (spin-polarised, light settings): 8.2 min (24 atoms, 128 k-points) and 27 min (48 atoms, 64 k-points) on 16 vCPUs (Intel Xeon).", "r²SCAN single point with band energies (24 atoms, 338 k-points, bands at 88 k-points, spin-polarised): 88 s on 16 vCPUs (Intel Xeon).", "Together these used 41 vCPU-hours."]}}